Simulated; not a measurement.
{"formula": "Sr3SnS4", "space_group": "I4/mmm", "property": "lattice thermal conductivity", "of": {"temperature_K": 300}, "method": {"name": "harmonic phonons by finite displacements in r²SCAN+rVV10", "program": "Our DFT code for the forces and phonopy 4.13 for the interpolation, with our own scripts for the force constants and sums", "known_error": "In our tests of r²SCAN, 11 of 136 crystals with a measured structure had an imaginary mode, and in 7 crystals whose lowest mode was at 20i to 73i cm⁻¹, VASP's lay within 9 cm⁻¹ of it."}, "notes": ["The values leave out spin–orbit coupling.", "The remaining notes are on the crystal's structure and ground state.", "The gap in r²SCAN+rVV10 is typically 20 to 30% too narrow, by our tests.", "With spin–orbit coupling a gap in r²SCAN+rVV10 is usually too narrow, so it needn't be nearer the real one than the gap without."], "caution": "Some of these results are doubtful; see the notes after them.", "values": {"conductivity_W_per_m_K": null}, "structure": {"cell": {"a": 5.963, "c": 11.948}, "sites": [["Sr", "2a", 0, 0, 0], ["Sr", "4d", 0, 0.5, 0.25], ["Sn", "2b", 0, 0, 0.5], ["S", "4c", 0, 0.5, 0], ["S", "4e", 0, 0, 0.2518]], "relaxed_in": "r²SCAN+rVV10", "starting_structure": "a calculated one from the Alexandria database"}, "ground_state": {"method": "r²SCAN+rVV10", "program": "our DFT code", "energy_above_hull_meV_per_atom": 32, "magnetic_order": "none"}, "notes_on_the_results": {"notes": ["No conductivity was calculated, since the Boltzmann equation needs every phonon to be real.", "There are imaginary modes at 3 of the 4 wavevectors that were calculated. The lowest calculated mode is 136i cm⁻¹ at Γ. It has 78% of its kinetic energy on S and 22% on Sn, and moves the atoms mostly perpendicular to c. S moves furthest. So the crystal would distort at 0 K, unless zero-point motion prevents it. Heat can make such a structure stable, which harmonic phonons can't show."]}, "run_times": {"this_property": ["Our DFT code, r²SCAN+rVV10 single point (8 atoms, 128 k-points): 13 s on 4 vCPUs (AMD EPYC).", "Our DFT code, r²SCAN+rVV10 single point, 26 runs: from 6 s (8 atoms, 128 k-points) to 21 s (16 atoms, 64 k-points) on 16 vCPUs, summing to 5.4 min.", "Our DFT code, r²SCAN DFPT permittivity and Born charges with their ground state (8 atoms, 147 k-points, 588-point k-mesh for the density and further k-points of its own for the field's response): 27 s on 16 vCPUs (AMD EPYC).", "phonopy, phonon spectrum and thermal properties from given force constants (8 atoms): 2 s on 4 vCPUs (AMD EPYC).", "phonopy, phonon density of states from given force constants (8 atoms): 2 s on 4 vCPUs (AMD EPYC).", "Together these used 94 vCPU-minutes."]}}